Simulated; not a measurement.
{"formula": "Cs2Cu2VTe4", "space_group": "C222", "property": "relaxed structure and formation energy", "method": {"name": "r²SCAN+rVV10", "program": "dft"}, "notes": ["A learned potential took the relaxation's first steps, and DFT finished it. No distortion of lower symmetry was looked for, except any that an order of spins or orbitals brings, so the crystal may be unstable against one.", "The values with spin–orbit coupling rest on a further run, with no atom moved and the spins started along c. All the others leave it out.", "The hull is built from a list of measured and predicted phases of these elements, in the same method. Most of those were relaxed by a learned potential and then loosely by DFT, which in a few left the potential's cell as it was.", "In our tests the cohesive energies of 22 transition metals missed by 0.4 eV per atom on average, and a compound carries its elements' errors in proportion.", "The states at the Fermi level are averaged over about 0.1 eV.", "A label such as Cu1 counts that element's sites, in the structure's order.", "The formation energy is relative to bcc Cs, fcc Cu, bcc V and trigonal Te.", "Our list of phases has no other structure of this formula, so none was compared.", "r²SCAN+rVV10 can give a metal moments that are too large, or that the real one lacks, and can choose the wrong order."], "caution": "Some of these results are doubtful; see the notes after them.", "structure": {"cell": {"a": 6.179, "b": 14.954, "c": 6.174}, "sites": [["Cs", "4k", 0.25, 0.25, 0.2544], ["Cu", "2a", 0, 0, 0], ["Cu", "2c", 0.5, 0, 0.5], ["V", "2b", 0, 0.5, 0], ["Te", "8l", 0.2471, 0.4052, 0.7535]], "relaxed_in": "r²SCAN+rVV10", "before_relaxation": {"source": "a calculated one, made by putting other elements into a structure from the Materials Project or the Crystallography Open Database and relaxing it with the learned potential PET-OMat", "space_group": "C222", "cell": {"a": 6.16, "b": 15.573, "c": 6.161}, "sites": [["Cs", "4k", 0.25, 0.25, 0.2529], ["Cu", "2a", 0, 0, 0], ["Cu", "2c", 0.5, 0, 0.5], ["V", "2b", 0, 0.5, 0], ["Te", "8l", 0.2439, 0.4052, 0.7563]]}}, "values": {"formation_energy_eV_per_atom": -0.693, "energy_above_hull_meV_per_atom": 0, "cohesive_energy_eV_per_atom": 3.45, "band_gap_eV": 0.0, "states_at_fermi_level_per_eV_per_atom": 0.27, "unenhanced_sommerfeld_coefficient_mJ_per_K2_per_mol_of_atoms": 0.64, "density_g_per_cm3": 5.56, "volume_Å3_per_atom": 31.69, "magnetic_order": "ferromagnetic", "kind_of_order_is_decided_in_this_method": false, "net_moment_μB_per_formula_unit": 1.0, "formation_energy_with_spin_orbit_eV_per_atom": -0.688, "band_gap_with_spin_orbit_eV": 0.0, "states_at_fermi_level_with_spin_orbit_per_eV_per_atom": 0.27, "dimensions_of_bonding": 3, "is_polar": false, "nearest_neighbours_Å": {"V–Te": 2.58, "Cu–Te": 2.6, "Cs–Te": 3.85}, "neighbours": {"Cs": "8 Te at 3.85 to 3.88 Å [CsTe₈ cube]", "Cu1": "4 Te at 2.60 Å and 2 V at 3.09 Å [CuTe₄ tetrahedron, angles 106 to 114°]", "Cu2": "4 Te at 2.61 Å and 2 V at 3.09 Å [CuTe₄ tetrahedron, angles 106 to 114°]", "V": "4 Te at 2.58 Å and 4 Cu at 3.09 Å [VTe₄ tetrahedron]", "Te": "1 V at 2.58 Å, 2 Cu at 2.60 and 2.61 Å and 4 Cs at 3.85 to 3.88 Å"}, "lowest_mixture_of_other_formulas": [{"formula": "Cs3VTe4", "space_group": "Pnma", "share_of_atoms": 0.444, "formation_energy_eV_per_atom": -0.994, "structure_is_from": "Alexandria"}, {"formula": "CsCu2VTe4", "space_group": "Ama2", "share_of_atoms": 0.444, "formation_energy_eV_per_atom": -0.535, "structure_is_from": "our own calculations"}, {"formula": "Cu", "share_of_atoms": 0.111}], "energy_above_that_mixture_meV_per_atom": -14}, "notes_on_the_results": {"notes": ["Through its 4 Te, each Cu shares edges with 2 V, and corners with 4 Cu (Cu–Te–Cu 114°). Through its 4 Te, V shares edges with 4 Cu. That count leaves out Cs.", "The relaxed crystal is itself among the listed phases, one from OQMD.", "The magnetic order is undecided, since the lowest states are too close to rank with confidence.", "It has no gap, as the valence and conduction bands overlap, by at least 0.66 eV.", "With spin–orbit coupling it has no gap, as the valence and conduction bands, of both spins together, overlap by at least 0.66 eV. Without it there is none, as they overlap by at least 0.66 eV. The two overlaps come from different k-points, so a change in them needn't all be the coupling's."], "on_the_method": {"known_error": "On compounds with a large volume per atom in our tests, it missed measured formation enthalpies by 0.06 eV per atom and volumes by 1.7% on average. Its competing phases and elements may have used any of our builds. Put on one zero, their energies agreed within 0.13 meV per atom in nine of ten, but about one magnetic run in fifty ended in another state."}}, "run_times": {"relaxation_and_ground_state": ["r²SCAN+rVV10 single point, 2 runs (9 atoms): 12 s (36 k-points, spin-polarised) and 30 s (160 k-points, light settings) on 4 vCPUs.", "r²SCAN+rVV10 single point, 13 runs (spin-polarised): from 10 s (9 atoms, 160 k-points, light settings) to 3.6 min (18 atoms, 96 k-points, light settings) on 16 vCPUs, summing to 13 min.", "r²SCAN+rVV10 relaxation (9 atoms, 144 k-points, spin-polarised, 5 steps): 65 s on 16 vCPUs (Intel Xeon).", "r²SCAN+rVV10 single point with band energies, 5 runs (9 atoms, 320 k-points, spin-polarised): from 37 s (bands at 10 k-points) to 85 s (bands at 166 k-points) on 16 vCPUs (Intel Xeon), summing to 4.4 min.", "r²SCAN+rVV10 single point with density of states (9 atoms, 90 k-points, 720-point k-mesh for the density of states, spin-polarised): 51 s on 16 vCPUs (Intel Xeon).", "r²SCAN+rVV10+SOC single point with density of states (9 atoms, 90 k-points, 720-point k-mesh for the density of states): 1.8 min on 16 vCPUs (Intel Xeon).", "r²SCAN+rVV10+SOC single point with band energies (9 atoms, 90 k-points, bands at 16 k-points): 66 s on 16 vCPUs (Intel Xeon).", "Together these used 6.0 vCPU-hours."]}}